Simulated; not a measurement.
{"formula": "ZrVGe", "space_group": "P4/nmm", "property": "altermagnetism and spin splitting", "method": {"name": "r²SCAN", "program": "dft", "known_error": "Its classing of a given order agreed with a second analysis for all 137 antiferromagnets in our tests, so it is as sure as the calculated order and structure."}, "notes": ["In the calculated order, spins are opposed in all of the V–V pairs at 2.64 Å and in none at 3.73 Å. The real crystal's pattern can be another."], "caution": "The crystal's structure or ground state is in some doubt; see the notes after the results.", "structure": {"origin_choice": 2, "cell": {"a": 3.728, "c": 7.335}, "sites": [["Zr", "2c", 0.25, 0.25, 0.3609], ["V", "2a", 0.75, 0.25, 0], ["Ge", "2c", 0.25, 0.25, 0.7514]], "relaxed_in": "r²SCAN", "starting_structure": "a calculated one from the Open Quantum Materials Database"}, "values": {"is_altermagnet": false, "largest_spin_moment_within_a_sphere_μB": 0.94}, "ground_state": {"method": "r²SCAN", "program": "dft", "energy_above_hull_meV_per_atom": 0, "magnetic_order": "antiferromagnetic"}, "notes_on_the_results": {"notes": ["It isn't an altermagnet, since a translation takes one spin's atoms to the other's, which makes the two spins' bands the same at every k-point. None of the orders that were searched is one.", "The remaining notes are on the crystal's structure and ground state.", "Only some starts reach its moments, and DFT often gives such a metal moments that the real one lacks, so this one's may not be real."]}}